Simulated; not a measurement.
{"formula": "CuCrF6", "space_group": "P-1", "property": "Bader charges", "method": {"name": "r²SCAN+U (U = 3 eV on Cu and 1 eV on Cr), with Bader's analysis of the density", "program": "our DFT code", "known_error": "In our tests on over 100 crystals, our DFT code's and VASP's mean charges of an element differed by 0.01 e in the median, and by about 0.3 e at most, in perchlorates, where our DFT code's match a calculation with all the electrons."}, "notes": ["A Bader charge is not an oxidation state: in a salt it's usually smaller, and in an alloy it also counts how the atoms share the space.", "Our own script averages the atoms' charges, and gives any maximum of the density on a bond between two like atoms of a non-metal or metalloid to those atoms.", "The remaining notes are on the crystal's structure and ground state.", "In our tests on five chlorides and bromides, the gap in r²SCAN with a U was up to 1.5 eV too narrow. We have tested no fluoride, whose gap may be several eV too narrow.", "r²SCAN+U can choose the wrong magnetic order, or give one to a crystal that really has none.", "With a U, an order of the d orbitals can distort a crystal far more than it really does."], "values": {"mean_charges_e": {"Cu": 1.52, "Cr": 2.35, "F": -0.65}, "mean_basin_volumes_Å3": {"Cu": 8.7, "Cr": 6.4, "F": 13.1}}, "structure": {"cell": {"a": 4.826, "b": 4.971, "c": 5.236, "alpha": 92.74, "beta": 115.69, "gamma": 119.04}, "sites": [["Cu", "1a", 0, 0, 0], ["Cr", "1g", 0, 0.5, 0.5], ["F", "2i", 0.1325, 0.8811, 0.7472], ["F", "2i", 0.1349, 0.7237, 0.2696], ["F", "2i", 0.4694, 0.6053, 0.7346]], "relaxed_in": "r²SCAN+U (U = 3 eV on Cu and 1 eV on Cr)", "starting_structure": "a calculated one, made by putting other elements into a structure from the Materials Project or the Crystallography Open Database and relaxing it with the learned potential PET-OMat"}, "ground_state": {"method": "r²SCAN+U", "program": "our DFT code", "energy_above_hull_meV_per_atom": 0, "magnetic_order": "ferrimagnetic"}, "notes_on_the_results": {"notes": ["The remaining notes are on the crystal's structure and ground state.", "The crystal's relaxation began in space group R-3 with 8 atoms in the primitive cell, and didn't keep that symmetry."]}, "run_times": {"this_property": ["Our DFT code, r²SCAN+U single point with Bader charges (8 atoms, 448 k-points, spin-polarised): 33 s on 16 vCPUs (AMD EPYC)."]}}